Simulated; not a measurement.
{"formula": "DyMg", "space_group": "Pm-3m", "property": "orbital make-up of the electronic states", "method": {"name": "r²SCAN, with Löwdin's projections of the states", "program": "our DFT code", "known_error": "In our tests on 61 crystals, our DFT code and VASP agreed within 0.05 eV on a centre and 1 point on a share nine times in ten, but another choice of orbitals often changes a share by 10 to 60% of itself, and typically moves a centre by 0.1 eV, or by 0.3 for an early metal's d and 0.7 for a metal's p."}, "notes": ["Our DFT code projects the states on free atoms' orbitals, made orthogonal by Löwdin's method, and our own script averages over energy, so counts and shares are approximate.", "A shell's centre is the mean energy of the middle 80% of its filled states, over all its element's atoms, and its marks are the means around their 10% and 90% points. Its count includes its share of the bonds, so a formally empty shell has one too.", "Energies are from the Fermi level, and states are counted down to −17 eV. A shell may have gaps between its marks, so its centre is a mean and needn't be a level. Weight in a distant band can pull a mark far out, and the centre too.", "Densities of states are of both spins, and are converged to about 5%, except beside narrow peaks and in dips. Those at the Fermi level are averaged over about 0.1 eV, so beside a steep edge they take in its tail.", "The rest of the states lies in shells that aren't named, such as most elements' outer s, or in no orbital, as between the atoms. Most metals' empty p shells aren't projected on, so their neighbours' counts and shares take in part of that weight.", "The d shell of Dy is wide enough to take in part of the neighbours' states, so its weight in the filled states and at the Fermi level can be too high.", "The remaining notes are on the crystal's structure and ground state.", "Dy is calculated as trivalent, with its 4f electrons held in the core, so their moment and levels are left out. Its PAW file is pslibrary's, regenerated with an added f projector that was set by agreement with VASP."], "caution": "The crystal's structure or ground state is in some doubt; see the notes after the results.", "structure": {"cell": {"a": 3.789}, "sites": [["Dy", "1a", 0, 0, 0], ["Mg", "1b", 0.5, 0.5, 0.5]], "relaxed_in": "r²SCAN", "starting_structure": "a measured one from the Crystallography Open Database"}, "values": {"filled_shells": {"Dy 5d": {"electrons_per_atom": 2.5, "centre_eV": -1.12, "lower_mark_eV": -2.8, "upper_mark_eV": -0.1}}, "states_at_the_fermi_level_per_eV_per_atom": 1.28, "mean_states_per_eV_per_atom_in_ranges_from_the_fermi_level": {"−1.5 to 0 eV": 0.83, "−0.3 to 0 eV": 1.21, "0 to 0.3 eV": 0.94, "0 to 1.5 eV": 0.76}, "shares_at_the_fermi_level_percent": {"Dy 5d": 73, "the rest": 27}, "states_at_the_fermi_level_per_eV_per_atom_of_its_element": {"Dy 5d": 1.87}}, "ground_state": {"method": "r²SCAN", "program": "our DFT code", "energy_above_hull_meV_per_atom": 0, "magnetic_order_without_4f_moments": "none"}, "notes_on_the_results": {"notes": ["Within 1.5 eV of the Fermi level the density of states, per eV and atom and averaged over about 0.1 eV, is highest (1.41) at −0.05 eV. It stays above half of that from −0.38 to +0.28 eV. Within 1.5 eV of the Fermi level it is lowest (0.38) at +0.85 eV.", "The remaining notes are on the crystal's structure and ground state.", "Learned potentials relaxed some other structures of this formula and put them higher, and DFT didn't calculate them, so one may still be lower."]}, "run_times": {"this_property": ["Our DFT code, r²SCAN single point with density of states (2 atoms, 9×9×9 k-mesh, 17×17×17 k-mesh for the density of states): 6 s on 4 vCPUs (AMD EPYC)."]}}